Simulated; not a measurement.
{"formula": "Cs2AgCdCl5", "space_group": "Cmc2_1", "property": "effective masses", "method": {"name": "r²SCAN+rVV10 without spin–orbit coupling or phonons, as the bare bands' conductivity masses, averaged over each edge's carriers at 300 K", "program": "The DFT code and BoltzTraP2 26.3.1", "known_error": "We have no test on bands as narrow as its holes', whose masses depend strongly on the functional, and whose real carriers often hop as small polarons, while in our tests the electrons' masses of 12 semiconductors were 8% off HSE06's."}, "notes": ["A carrier's mass is the harmonic mean over directions.", "The distance to the next band is the least at one k-point, among the states within 0.1 eV of the edge.", "Values are capped at 50 mₑ. A heavier mass is only rough, and the interpolation's noise can make it far too light.", "Coordinates of k are in the reciprocal axes of the conventional cell.", "The remaining notes are on the crystal's structure and ground state.", "r²SCAN+rVV10 puts Cu's and Ag's filled d levels too high, so such a compound's gap is typically 1 to 2 eV too narrow, and can close."], "structure": {"cell": {"a": 4.166, "b": 19.538, "c": 13.625}, "sites": [["Cs", "4a", 0, 0.1136, 0], ["Cs", "4a", 0, 0.1359, 0.3847], ["Ag", "4a", 0, 0.4492, 0.2452], ["Cd", "4a", 0, 0.2076, 0.6755], ["Cl", "4a", 0, 0.0747, 0.6406], ["Cl", "4a", 0, 0.2854, 0.0503], ["Cl", "4a", 0, 0.3093, 0.3063], ["Cl", "4a", 0, 0.337, 0.69], ["Cl", "4a", 0, 0.5038, 0.407]], "relaxed_in": "r²SCAN+rVV10", "starting_structure": "a calculated one from the Alexandria database"}, "values": {"electron_mass_mₑ": 0.48, "electron_masses_by_direction_mₑ": {"along a": 0.42, "along b": 0.5, "along c": 0.54}, "electron_density_of_states_mass_mₑ": 0.47, "effective_density_of_conduction_states_at_300_K_per_cm3": 8.2e+18, "conduction_bottom_at": "Γ", "distance_to_the_next_conduction_band_eV": 0.49, "hole_mass_mₑ": 4.7, "hole_masses_by_direction_mₑ": {"along a": 2.2, "along c": 5.2, "along b": "over 50"}, "hole_density_of_states_mass_mₑ": 5.7, "effective_density_of_valence_states_at_300_K_per_cm3": 3.4e+20, "valence_top_at": "zone-boundary point k = (0, 1, 0)", "distance_to_the_next_valence_band_eV": 0.0}, "ground_state": {"method": "r²SCAN+rVV10", "program": "dft", "energy_above_hull_meV_per_atom": 48, "magnetic_order": "none"}, "notes_on_the_results": {"notes": ["The valence band comes within 0.02 eV of its top at Γ too.", "Holes, whose edge lies at the zone-boundary point k = (0, 1, 0): 2.23 mₑ along a, 5.25 along c and 190 along b, with a harmonic mean of 4.65. Their band comes within 0.02 eV of that edge at Γ, where the gap counts as direct. Their density-of-states mass, with all bands and valleys, is 5.68 mₑ. At the edge's own wavevector, the next band lies 0.09 eV lower. Among the states within 0.1 eV of the edge, that vertical distance falls to zero."]}, "run_times": {"this_property": ["r²SCAN+rVV10 single point with band energies, 6 runs (18 atoms, 20 k-points): from 22 s (bands at 28 k-points) to 2.5 min (bands at 320 k-points) on 16 vCPUs (Intel Xeon), summing to 6.8 min.", "r²SCAN+rVV10 single point with band energies (18 atoms, 20 k-points, bands at 1 k-point): 23 s on 4 vCPUs (Intel Xeon).", "BoltzTraP2, band interpolation and Boltzmann transport (18 atoms, 6 bands, 309 irreducible k-points): 9 s on 4 vCPUs (AMD EPYC).", "Together these used 1.8 vCPU-hours."]}}